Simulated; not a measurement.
{"formula": "PbSe", "space_group": "Fm-3m", "property": "Bader charges", "method": {"name": "r²SCAN+rVV10, with Bader's analysis of the density", "program": "our DFT code", "known_error": "In our tests on over 100 crystals, our DFT code's and VASP's mean charges of an element differed by 0.01 e in the median, and by about 0.3 e at most, in perchlorates, where our DFT code's match a calculation with all the electrons."}, "notes": ["A Bader charge is not an oxidation state: in a salt it's usually smaller, and in an alloy it also counts how the atoms share the space.", "Our own script averages the atoms' charges, and gives any maximum of the density on a bond between two like atoms of a non-metal or metalloid to those atoms.", "The values leave out spin–orbit coupling.", "The remaining notes are on the crystal's structure and ground state.", "Without spin–orbit coupling, the gap in r²SCAN+rVV10 of a compound of Pb, Bi or Po can be far wider than the real one, as it is in PbTe and Bi₂Te₃.", "With spin–orbit coupling a gap in r²SCAN+rVV10 is usually too narrow, so it needn't be nearer the real one than the gap without."], "structure": {"cell": {"a": 6.14}, "sites": [["Pb", "4a", 0, 0, 0], ["Se", "4b", 0.5, 0.5, 0.5]], "relaxed_in": "r²SCAN+rVV10", "starting_structure": "a measured one from the Crystallography Open Database"}, "values": {"mean_charges_e": {"Pb": 0.95, "Se": -0.95}, "mean_basin_volumes_Å3": {"Pb": 25.7, "Se": 32.2}}, "ground_state": {"method": "r²SCAN+rVV10", "program": "our DFT code", "energy_above_hull_meV_per_atom": 0, "magnetic_order": "none"}, "notes_on_the_results": {"notes": ["The remaining notes are on the crystal's structure and ground state.", "An estimate puts this formula's other structure higher. It rests on a stored DFT result in our DFT code's r²SCAN+rVV10."]}, "run_times": {"this_property": ["Our DFT code, r²SCAN+rVV10 single point with Bader charges (2 atoms, 9×9×9 k-mesh): 2 s on 4 vCPUs (AMD EPYC)."]}}